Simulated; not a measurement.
{"formula": "La2Ti2SiO9", "space_group": "C2/m", "property": "Seebeck coefficient against doping and temperature", "of": {"carriers": "electrons"}, "method": {"name": "Boltzmann equation at a constant relaxation time, on HSE06's bands with spin–orbit coupling, as our own script fitted them to its levels and r²SCAN's", "program": "The DFT code and BoltzTraP2 26.3.1", "known_error": "In our only tests with gaps over 1 eV in r²SCAN, on three oxides and TiCoSb, whose gaps reach 2.2 eV, it fell short of all 14 measured coefficients, typically by a third."}, "notes": ["BoltzTraP2 interpolated the bands from 129 k-points that symmetry leaves distinct, and misses further points near the edges by about 2 meV.", "Each mass is that of one parabolic band with as many electrons and the same conductivity or Seebeck coefficient.", "While one sign of carrier conducts, the coefficient depends on how the relaxation time changes with energy, and not on its length. The second set of values has scattering in proportion to the density of states, which in doped crystals missed measurements by more, nearly always falling short, and sometimes had the wrong sign.", "The highest power factor is sought among the dopings of 10¹⁷ to 10²¹ per cm³ that give the coefficient the carriers' own sign, and leave the Fermi level within 0.5 eV of the gap.", "Doping only moves the Fermi level in the static crystal's bands, which is crude at 10²¹ per cm³. Phonon drag and polarons are left out, and whether the crystal can be so doped or so heated isn't calculated.", "The remaining notes are on the crystal's structure and ground state.", "In a wide-gap oxide of Ti, V, Nb, Ta, Mo or W, the gap in r²SCAN is typically 0 to 15% below the measured edge of absorption, by our tests."], "caution": "Some of these results are doubtful; see the notes after them.", "structure": {"cell": {"a": 17.025, "b": 5.744, "c": 7.66, "beta": 111.09}, "sites": [["La", "4i", 0.1057, 0, 0.6947], ["La", "4i", 0.2114, 0, 0.3042], ["Ti", "4g", 0, 0.2412, 0], ["Ti", "4i", 0.4187, 0, 0.5523], ["Si", "4i", 0.3382, 0, 0.0208], ["O", "4h", 0, 0.2783, 0.5], ["O", "4i", 0.0242, 0, 0.1779], ["O", "4i", 0.2451, 0, 0.8695], ["O", "4i", 0.3463, 0, 0.2368], ["O", "4i", 0.4726, 0, 0.814], ["O", "8j", 0.1169, 0.2576, 0.0126], ["O", "8j", 0.1605, 0.2604, 0.4819]], "relaxed_in": "r²SCAN", "starting_structure": "a measured one from the Crystallography Open Database"}, "values": {"net_doping_per_cm3": [1e+18, 1e+19, 1e+20, 1e+21], "seebeck_coefficient_microvolt_per_K": {"300 K": [-683, -485, -284, -70], "600 K": [-714, -515, -315, -104], "900 K": [-730, -531, -332, -122]}, "seebeck_coefficient_with_scattering_by_density_of_states_microvolt_per_K": {"300 K": [-719, -521, -321, -102], "600 K": [-748, -550, -350, -132], "900 K": [-756, -558, -358, -141]}, "seebeck_coefficient_by_axis_microvolt_per_K": {"best conducting": {"300 K": [-684, -486, -285, -71], "600 K": [-714, -516, -316, -104], "900 K": [-730, -532, -332, -122]}, "second": {"300 K": [-602, -404, -202, 22], "600 K": [-634, -436, -234, -16], "900 K": [-671, -472, -274, -116]}, "third": {"300 K": [-602, -403, -201, 17], "600 K": [-640, -444, -244, -57], "900 K": [-783, -586, -396, -292]}}, "conductivity_over_relaxation_time_1e18_per_ohm_m_s": {"300 K": [0.012, 0.12, 1.2, 12], "600 K": [0.012, 0.12, 1.2, 11], "900 K": [0.011, 0.11, 1.1, 10]}, "conductivity_over_relaxation_time_by_axis_1e18_per_ohm_m_s": {"best conducting": {"300 K": [0.036, 0.36, 3.6, 35], "600 K": [0.035, 0.35, 3.5, 33], "900 K": [0.033, 0.33, 3.3, 31]}, "second": {"300 K": [0.00035, 0.0035, 0.031, 0.097], "600 K": [0.00017, 0.0017, 0.016, 0.074], "900 K": [0.00012, 0.0012, 0.011, 0.065]}, "third": {"300 K": [8e-05, 0.00079, 0.0072, 0.022], "600 K": [4e-05, 0.0004, 0.0037, 0.018], "900 K": [3.3e-05, 0.00033, 0.0032, 0.027]}}, "fermi_level_above_the_conduction_band_bottom_eV": {"300 K": [-0.16, -0.1, -0.04, 0.06], "600 K": [-0.35, -0.23, -0.1, 0.06], "900 K": [-0.54, -0.36, -0.18, 0.05]}, "conductivity_mass_in_electron_masses": {"300 K": [2.3, 2.3, 2.3, 2.4], "600 K": [2.4, 2.4, 2.4, 2.5], "900 K": [2.6, 2.6, 2.6, 2.7]}, "seebeck_mass_in_electron_masses": {"300 K": [4.3, 4.3, 4.2, 2.4], "600 K": [2.8, 2.7, 2.7, 1.9], "900 K": [2.1, 2.1, 2.0, 1.5]}, "highest_power_factor_over_relaxation_time_1e10_W_per_m_K2_s": {"300 K": 13, "600 K": 17, "900 K": 19}, "doping_at_that_power_factor_per_cm3": {"300 K": 3e+20, "600 K": 4e+20, "900 K": 5e+20}, "seebeck_coefficient_at_that_power_factor_microvolt_per_K": {"300 K": -184, "600 K": -188, "900 K": -191}, "gap_of_these_bands_eV": 4.25}, "ground_state": {"method": "r²SCAN", "program": "dft", "energy_above_hull_meV_per_atom": 0, "magnetic_order": "none"}, "notes_on_the_results": {"notes": ["The bands are r²SCAN's, corrected by a fit to HSE06's own levels at 36 k-points. Near the edges the fit misses a point that is left out of it by about 4 meV, on average.", "The bands have a gap of 4.25 eV, against a gap of 3.10 eV in r²SCAN with spin–orbit coupling. HSE06 places f bands only roughly, so these results would be unreliable if the narrow f bands of La lay near a band edge, which this calculation doesn't tell.", "Within 0.3 eV of their bottom, the conduction bands have minima at Γ (one valley).", "The values without an axis are for grains of all orientations side by side. In so low a symmetry the axes are the conductivity's principal ones, which are found anew at each doping and temperature. It can conduct under 5% as well along the second and along the third as it does at best, so the coefficient there is of little use."]}, "run_times": {"this_property": ["r²SCAN+SOC single point with band energies, 4 runs (28 atoms, 36 k-points): from 26 s (bands at 6 k-points) to 75 s (bands at 63 k-points) on 16 vCPUs (AMD EPYC), summing to 3.5 min.", "Gaussian-process model of a hybrid's correction to the bands, 3 runs: 1 to 2 s each on 4 vCPUs (Intel Xeon), summing to 5 s.", "HSE06+SOC single point with band energies, 5 runs (28 atoms, 15 k-points, bands at 6 k-points, light settings): 70 to 83 s each on 32 vCPUs (AMD EPYC), summing to 6.5 min.", "BoltzTraP2, band interpolation and Boltzmann transport (28 atoms, 24 bands, 129 irreducible k-points): 6 s on 4 vCPUs (Intel Xeon).", "BoltzTraP2, band interpolation and search for valleys (28 atoms, 24 bands, 129 irreducible k-points): 2 s on 4 vCPUs (Intel Xeon).", "Together these used 4.4 vCPU-hours."]}}